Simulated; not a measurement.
{"formula": "C7H7BF3KO", "space_group": "Pca2_1", "property": "effective masses", "method": {"name": "r²SCAN+rVV10 without spin–orbit coupling or phonons, as the bare bands' conductivity masses, averaged over each edge's carriers at 300 K", "program": "The DFT code and BoltzTraP2 26.3.1"}, "notes": ["The layers lie in the ac plane.", "A carrier's mass is the harmonic mean over directions.", "The distance to the next band is the least at one k-point, among the states within 0.1 eV of the edge.", "A density-of-states mass gives the effective density of states at 300 K, and can lie under the conductivity mass where a band isn't parabolic.", "Values are capped at 50 mₑ. A heavier mass is only rough, and the interpolation's noise can make it far too light.", "Coordinates of k are in the reciprocal axes of the conventional cell.", "The remaining notes are on the crystal's structure and ground state.", "The gap in r²SCAN+rVV10 is typically 20 to 30% too narrow, by our tests."], "caution": "Some of these results are doubtful; see the notes after them.", "values": {"electron_mass_mₑ": 4.3, "electron_masses_by_direction_mₑ": {"along a": 2.6, "along c": 3.3, "along b": "over 50"}, "electron_mass_within_layers_mₑ": 2.9, "electron_density_of_states_mass_mₑ": 3.4, "effective_density_of_conduction_states_at_300_K_per_cm3": 1.6e+20, "conduction_bottom_at": "zone-boundary point k = (0, 0.5, 0)", "distance_to_the_next_conduction_band_eV": 0.05, "hole_mass_mₑ": "over 50", "hole_masses_by_direction_mₑ": {"along c": 30, "along a": "over 50", "along b": "over 50"}, "hole_mass_within_layers_mₑ": 40, "hole_density_of_states_mass_mₑ": 19, "effective_density_of_valence_states_at_300_K_per_cm3": 2.1e+21, "valence_top_at": "near k = (0.31, 0.5, 0)", "distance_to_the_next_valence_band_eV": 0.0}, "structure": {"cell": {"a": 7.068, "b": 16.914, "c": 7.256}, "sites": [["K", "4a", 0.0637, 0.0798, -0.0183], ["H", "4a", 0.0676, 0.494, 0.503], ["H", "4a", 0.0959, 0.5935, 0.5781], ["H", "4a", 0.2233, 0.2411, 0.422], ["H", "4a", 0.2352, 0.3728, 0.5646], ["H", "4a", 0.2411, 0.6881, 0.4053], ["H", "4a", 0.2512, 0.8182, 0.264], ["H", "4a", 0.2544, 0.5528, 0.4115], ["B", "4a", 0.0133, 0.8884, 0.0029], ["C", "4a", 0.0005, 0.3511, 0.7455], ["C", "4a", 0.0121, 0.801, 0.0852], ["C", "4a", 0.1081, 0.5532, 0.4607], ["C", "4a", 0.1227, 0.2552, 0.5304], ["C", "4a", 0.1298, 0.3301, 0.6081], ["C", "4a", 0.1375, 0.7028, 0.3011], ["C", "4a", 0.1415, 0.7775, 0.22], ["O", "4a", 0.0192, 0.4251, 0.8171], ["F", "4a", 0.0806, 0.0561, 0.6237], ["F", "4a", 0.0872, 0.1068, 0.3333], ["F", "4a", 0.1956, 0.921, 0.974]], "relaxed_in": "r²SCAN+rVV10", "starting_structure": "a measured one from the Crystallography Open Database"}, "ground_state": {"method": "r²SCAN+rVV10", "program": "dft", "energy_above_hull_meV_per_atom": 201, "magnetic_order": "none"}, "notes_on_the_results": {"notes": ["Electrons, whose edge lies at the zone-boundary point k = (0, 0.5, 0): 2.57 mₑ along a, 3.30 along c and 100 along b, with a harmonic mean of 4.27. Within the layers the mass runs from 2.57 mₑ along a to 3.30 along c, with a harmonic mean of 2.89. Their density-of-states mass, with all bands and valleys, is 3.39 mₑ. At the edge's own wavevector, the next band lies 0.08 eV higher. Among the states within 0.1 eV of the edge, that vertical distance falls to about 0.05 eV.", "Holes, whose edge lies at a point near k = (0.31, 0.5, 0): 30.4 mₑ along c, 57 along a and 1200 along b, with a harmonic mean of 59. Within the layers the mass runs from 30.4 mₑ along c to 57 along a, with a harmonic mean of 39.7, or 37.8 with the heavier counted as 50. Their density-of-states mass, with all bands and valleys, is 19.4 mₑ. At the edge's own wavevector, the next band lies 0.03 eV lower. Among the states within 0.1 eV of the edge, that vertical distance falls to zero."], "on_the_method": {"known_error": "We have no test on bands as narrow as its electrons' and holes', whose masses depend strongly on the functional, and whose real carriers often hop as small polarons."}}, "run_times": {"this_property": ["r²SCAN+rVV10 single point with band energies, 5 runs (80 atoms, 12 k-points): from 19 s (bands at 18 k-points) to 3.0 min (bands at 320 k-points) on 16 vCPUs (AMD EPYC), summing to 7.9 min.", "BoltzTraP2, band interpolation and Boltzmann transport (80 atoms, 8 bands, 127 irreducible k-points): 3 s on 4 vCPUs (Intel Xeon).", "Together these used 2.1 vCPU-hours."]}}